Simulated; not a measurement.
{"material": "amorphous SiO₂/largely crystalline HfO₂ with an oxide layer of 75% Lu and 25% P", "family": "dipole layers between amorphous silica and largely crystalline hafnia", "design": {"dopant": "Lu", "codopant": "P", "share": 25}, "added_cations_1e14_per_cm2": {"Lu": 5.44, "P": 1.81}, "method": "Learned potentials made this structure. NEP89 quenched the two films, and PET-MAD relaxed them, and then, with every mass set to 25 u, melted the middle of the stack at 5000 K, held it at 3200 K for 4.5 ps, cooled it to 1400 K in 9 ps and then to 100 K, and relaxed it. r²SCAN at 500 eV (PAW, Γ point, dipole correction) then relaxed it for up to 12 steps, towards 0.12 eV/Å. Atoms tagged 0 stayed where the potentials put them, and those tagged 2 moved as one body. The undoped stacks' and crystalline oxides' values were calculated beforehand in the DFT code, with the same PAW files. A threshold shift is the vacuum step of a blank, which is the same stack with a layer of HfO₂, less this stack's. In trials with P alone, no chain of bonds joined the silica to the hafnia in 3 of 16 cells. The shift of such a cell is that of two separate faces with the oxide between them, and not of a bonded gate stack.", "check_against_measurements": "This method missed its check: for six elements, differences between mean shifts were 0.32 V off, where 0.25 was allowed and predicting no change gives 0.44. That supports a large change's direction, and not its size. The other quantities are unchecked. No measured shift was compared for Lu. No measured shift was compared for P.", "limits": "There is no silicon channel, gate metal or fixed charge, and the layer was put at the interface by hand. The potentials have no explicit long-range electrostatics. PET-MAD's energies favour large dipoles more than r²SCAN's do, so it probably exaggerates differences between layers. The slab's free faces can set its gap. The melt's height is fixed by an assumed volume for each oxide, which the added thickness mostly repeats.", "note": "This is one small glass. Its step scatters from glass to glass by 0.6 to 1.2 V, depending on the layer, so only the mean of many is a prediction. A state's shares are as the DFT code divides it among the atoms, and another division would give other shares.", "zero_of_the_shifts": "The blank only adds HfO₂ to HfO₂, which should shift nothing, yet its vacuum step lies 0.26 ± 0.05 V from that of the stack with no layer, for an unknown cause. So the zero of these shifts is unsure by about that much, and those from the blank were mostly more negative than the measured ones.", "threshold_shift_of_all_cells_V": {"mean": -0.301, "standard_error": 0.088, "cells": 125, "mean_from_the_stack_with_no_layer": -0.046}, "r2SCAN": {"vacuum_step_hafnia_less_silica_eV": -1.855, "slab_gap_eV": 4.315, "highest_filled_state_shares": {"O": 0.89, "Si": 0.01, "Hf": 0.03, "Lu": 0.08, "P": 0.0}, "lowest_empty_state_shares": {"O": 0.4, "Si": 0.0, "Hf": 0.6, "Lu": 0.0, "P": 0.0}, "threshold_shift_V": 0.215, "largest_force_left_eV_per_angstrom": 0.062, "dopants": {"Lu": {"effective_coordination_number": 4.93, "oxygen_bond_angstrom": 2.172, "share_of_its_oxygens_on_Si": 0.19, "share_of_its_oxygens_on_Hf": 0.73}, "P": {"effective_coordination_number": 3.91, "oxygen_bond_angstrom": 1.543, "share_of_its_oxygens_on_Si": 0.0, "share_of_its_oxygens_on_Hf": 0.5}}, "Si_O_Si_bridges": 44, "oxygens_on_one_Si": 8, "O_O_bonds": 0}, "HSE06_on_that_structure": {"vacuum_step_hafnia_less_silica_eV": -1.975, "slab_gap_eV": 5.391}, "structure_from_the_learned_potentials": {"cell_angstrom": [10.5, 10.5, 29.0], "elements": "O O Si O Si O Si O O O O Si O Si O O Si O O O O O O Si O O O O Si O O O Si Si Si O O Si O O Si O Si O O Si Si O O Si O Si Si O Si Si O O O O O O O O O O O Si O O Si Si O O Hf Hf O O O Hf Hf O O O O Hf Hf O Hf O Hf Hf O O O O O O O Hf Hf O O O O O O O O O Hf Hf O O O Hf Hf O O Hf O Hf O O O O Hf O Hf Hf O Hf Hf O O O O O Hf O Hf O O O O Lu Lu Lu Lu O Lu O O O O O O O O P P Lu O O O O", "tags": "0000110011101101010100000011000010000101101100111010111101000110010010101112212211121221222121112122111121111221121212222122211122211222121212211111111111111111111111", "positions_angstrom": [[2.664, 7.051, 7.249], [5.564, 3.476, 7.72], [6.219, 0.589, 6.75], [2.446, 10.055, 8.66], [4.161, 4.308, 11.554], [9.69, 10.448, 9.131], [6.163, 3.412, 6.22], [1.375, 8.033, 5.216], [4.334, 9.034, 15.534], [6.639, 6.535, 9.772], [4.626, 8.707, 18.082], [8.824, 4.387, 7.038], [5.684, 8.4, 11.341], [8.908, 2.084, 14.307], [7.292, 1.156, 7.862], [0.894, 5.844, 10.305], [5.41, 6.345, 5.726], [4.079, 7.189, 9.555], [6.736, 7.254, 5.417], [8.451, 2.49, 12.815], [0.376, 8.959, 7.467], [8.032, 5.595, 7.718], [9.531, 3.603, 8.278], [0.558, 3.048, 8.3], [3.46, 4.846, 8.298], [6.916, 9.828, 6.016], [4.839, 5.805, 11.58], [8.59, 2.03, 10.195], [0.179, 8.973, 5.869], [4.008, 6.889, 5.032], [3.392, 2.081, 8.32], [5.607, 4.732, 5.402], [1.115, 4.341, 10.864], [7.649, 8.38, 6.208], [3.836, 6.4, 8.176], [9.908, 4.815, 5.897], [5.872, 1.86, 5.753], [0.72, 0.696, 13.202], [5.21, 6.528, 7.325], [0.768, 8.532, 10.07], [9.457, 2.376, 11.526], [7.77, 8.082, 7.818], [5.326, 7.006, 10.598], [9.179, 6.994, 9.662], [9.162, 8.438, 5.57], [3.307, 0.58, 7.698], [7.875, 6.794, 8.775], [10.449, 1.612, 14.339], [10.255, 3.812, 11.598], [0.934, 4.253, 5.792], [2.289, 0.938, 13.162], [4.21, 3.451, 8.584], [8.194, 0.712, 9.272], [5.694, 0.129, 12.688], [0.703, 9.64, 8.876], [6.637, 9.721, 11.619], [0.987, 2.714, 5.17], [4.563, 3.523, 10.173], [1.383, 4.032, 7.321], [1.86, 5.415, 5.158], [4.829, 0.07, 7.446], [1.25, 3.162, 9.727], [0.012, 1.167, 11.792], [2.594, 0.757, 6.243], [7.766, 3.491, 6.238], [4.65, 3.443, 12.798], [0.278, 0.039, 5.362], [2.464, 6.873, 5.629], [7.093, 10.386, 10.186], [0.528, 1.597, 7.552], [10.487, 7.176, 10.573], [1.073, 1.298, 6.022], [7.816, 0.99, 14.886], [9.808, 6.893, 20.311], [5.822, 6.684, 18.378], [2.425, 8.668, 23.547], [0.955, 8.671, 22.154], [3.126, 2.942, 15.598], [8.926, 8.679, 21.946], [2.427, 1.666, 23.547], [6.322, 10.088, 18.918], [4.594, 4.987, 18.382], [6.423, 3.473, 16.756], [1.28, 10.419, 23.968], [1.682, 5.945, 15.571], [2.426, 5.164, 23.545], [10.343, 3.417, 22.432], [2.233, 3.669, 20.226], [7.68, 5.17, 23.531], [3.724, 6.917, 23.917], [5.089, 6.918, 22.441], [2.942, 1.926, 19.864], [3.723, 10.417, 23.922], [6.991, 10.082, 16.894], [7.07, 5.261, 19.233], [2.49, 10.339, 19.411], [8.926, 1.668, 21.949], [7.615, 8.414, 14.736], [0.958, 5.167, 22.148], [5.087, 10.418, 22.444], [9.071, 5.108, 19.736], [9.402, 0.929, 17.654], [7.006, 6.538, 16.761], [7.308, 8.171, 18.899], [3.672, 8.672, 21.961], [1.979, 5.472, 18.086], [6.315, 1.488, 18.403], [0.995, 1.779, 18.99], [7.99, 9.349, 12.41], [6.201, 8.669, 22.148], [5.09, 3.417, 22.441], [9.352, 8.356, 13.573], [10.042, 3.511, 20.363], [6.204, 1.666, 22.155], [4.826, 3.131, 20.31], [10.345, 6.918, 22.43], [3.396, 8.688, 19.961], [8.976, 6.922, 23.899], [6.533, 10.416, 23.966], [7.678, 8.67, 23.533], [8.929, 5.17, 21.946], [0.735, 6.8, 16.989], [1.279, 3.418, 23.968], [8.975, 10.421, 23.91], [3.676, 1.665, 21.961], [4.807, 6.982, 20.197], [9.564, 1.674, 19.604], [4.934, 10.222, 20.326], [7.681, 1.667, 23.537], [10.341, 10.421, 22.434], [3.724, 3.414, 23.917], [6.014, 3.46, 18.753], [3.056, 5.397, 19.837], [6.204, 5.17, 22.147], [6.534, 3.422, 23.962], [1.282, 6.916, 23.962], [2.17, 7.182, 20.047], [8.974, 3.42, 23.902], [9.146, 8.78, 19.836], [3.675, 5.164, 21.961], [7.699, 1.648, 16.867], [0.957, 1.669, 22.152], [6.535, 6.92, 23.961], [10.375, 10.32, 20.288], [9.666, 5.673, 17.843], [6.245, 9.933, 14.753], [8.276, 8.243, 16.707], [3.183, 4.91, 16.462], [4.184, 1.6, 13.453], [10.053, 7.224, 12.123], [8.125, 4.758, 16.658], [7.97, 0.022, 19.854], [9.914, 7.51, 15.51], [2.458, 0.667, 16.496], [8.777, 3.153, 15.517], [2.512, 4.369, 11.659], [4.302, 6.816, 16.684], [10.129, 8.604, 18.03], [4.783, 1.189, 15.618], [3.834, 8.284, 16.719], [3.546, 1.718, 16.427], [0.986, 10.446, 17.857], [0.246, 9.699, 13.593], [8.276, 3.165, 18.539], [3.844, 2.209, 17.9], [2.338, 8.387, 17.104]]}, "structure_after_r2SCAN": {"cell_angstrom": [10.5, 10.5, 29.0], "elements": "O O Si O Si O Si O O O O Si O Si O O Si O O O O O O Si O O O O Si O O O Si Si Si O O Si O O Si O Si O O Si Si O O Si O Si Si O Si Si O O O O O O O O O O O Si O O Si Si O O Hf Hf O O O Hf Hf O O O O Hf Hf O Hf O Hf Hf O O O O O O O Hf Hf O O O O O O O O O Hf Hf O O O Hf Hf O O Hf O Hf O O O O Hf O Hf Hf O Hf Hf O O O O O Hf O Hf O O O O Lu Lu Lu Lu O Lu O O O O O O O O P P Lu O O O O", "tags": "0000110011101101010100000011000010000101101100111010111101000110010010101112212211121221222121112122111121111221121212222122211122211222121212211111111111111111111111", "positions_angstrom": [[2.664, 7.051, 7.249], [5.564, 3.476, 7.72], [6.219, 0.589, 6.75], [2.446, 10.055, 8.66], [4.191, 4.295, 11.551], [9.736, 10.426, 9.116], [6.163, 3.412, 6.22], [1.375, 8.033, 5.216], [4.623, 8.707, 15.377], [6.66, 6.501, 9.76], [4.907, 8.354, 17.917], [8.824, 4.387, 7.038], [5.756, 8.359, 11.324], [9.204, 1.797, 14.222], [7.292, 1.156, 7.862], [0.954, 5.773, 10.151], [5.41, 6.345, 5.726], [4.094, 7.172, 9.564], [6.736, 7.254, 5.417], [8.654, 2.292, 12.794], [0.376, 8.959, 7.467], [8.032, 5.595, 7.718], [9.531, 3.603, 8.278], [0.558, 3.048, 8.3], [3.46, 4.846, 8.298], [6.916, 9.828, 6.016], [4.879, 5.787, 11.589], [8.662, 1.992, 10.167], [0.179, 8.973, 5.869], [4.008, 6.889, 5.032], [3.392, 2.081, 8.32], [5.607, 4.732, 5.402], [1.167, 4.316, 10.824], [7.649, 8.38, 6.208], [3.836, 6.4, 8.176], [9.908, 4.815, 5.897], [5.872, 1.86, 5.753], [0.963, 0.538, 12.962], [5.21, 6.528, 7.325], [0.81, 8.487, 10.041], [9.601, 2.301, 11.456], [7.77, 8.082, 7.818], [5.354, 6.976, 10.586], [9.209, 6.978, 9.631], [9.162, 8.438, 5.57], [3.307, 0.58, 7.698], [7.89, 6.791, 8.766], [10.76, 1.403, 14.177], [10.317, 3.779, 11.574], [0.934, 4.253, 5.792], [2.536, 0.749, 12.907], [4.21, 3.451, 8.584], [8.249, 0.688, 9.231], [5.905, 0.069, 12.643], [0.735, 9.623, 8.871], [6.771, 9.639, 11.557], [0.987, 2.714, 5.17], [4.578, 3.512, 10.171], [1.383, 4.032, 7.321], [1.86, 5.415, 5.158], [4.829, 0.07, 7.446], [1.286, 3.118, 9.711], [0.22, 1.124, 11.615], [2.594, 0.757, 6.243], [7.766, 3.491, 6.238], [4.699, 3.429, 12.792], [0.278, 0.039, 5.362], [2.464, 6.873, 5.629], [7.18, 10.324, 10.138], [0.528, 1.597, 7.552], [10.56, 7.097, 10.475], [1.073, 1.298, 6.022], [8.168, 0.65, 14.782], [10.086, 6.538, 20.165], [6.109, 6.352, 18.215], [2.685, 8.317, 23.399], [1.214, 8.32, 22.006], [3.404, 2.56, 15.403], [9.185, 8.328, 21.798], [2.687, 1.315, 23.398], [6.612, 9.757, 18.776], [4.894, 4.649, 18.204], [6.709, 3.153, 16.622], [1.539, 10.068, 23.82], [1.958, 5.588, 15.388], [2.686, 4.813, 23.396], [10.603, 3.066, 22.283], [2.506, 3.329, 20.08], [7.94, 4.818, 23.383], [3.984, 6.565, 23.769], [5.349, 6.567, 22.293], [3.205, 1.584, 19.716], [3.983, 10.066, 23.774], [7.277, 9.763, 16.76], [7.382, 4.931, 19.037], [2.783, 9.98, 19.269], [9.186, 1.317, 21.801], [7.866, 8.121, 14.624], [1.218, 4.815, 22.0], [5.347, 10.067, 22.296], [9.368, 4.761, 19.571], [9.705, 0.575, 17.521], [7.29, 6.247, 16.607], [7.598, 7.837, 18.763], [3.931, 8.321, 21.813], [2.294, 5.146, 17.908], [6.56, 1.15, 18.262], [1.288, 1.426, 18.85], [8.113, 9.2, 12.341], [6.461, 8.318, 22.0], [5.35, 3.066, 22.293], [9.558, 8.201, 13.447], [10.323, 3.166, 20.219], [6.463, 1.315, 22.006], [5.089, 2.824, 20.161], [10.604, 6.567, 22.282], [3.689, 8.326, 19.811], [9.236, 6.57, 23.751], [6.793, 10.065, 23.818], [7.938, 8.318, 23.385], [9.189, 4.819, 21.798], [1.028, 6.467, 16.794], [1.539, 3.067, 23.82], [9.234, 10.07, 23.761], [3.935, 1.314, 21.812], [5.105, 6.634, 20.042], [9.855, 1.326, 19.47], [5.221, 9.859, 20.185], [7.941, 1.316, 23.389], [10.601, 10.07, 22.286], [3.983, 3.062, 23.769], [6.299, 3.12, 18.607], [3.365, 5.028, 19.666], [6.463, 4.818, 21.999], [6.794, 3.07, 23.814], [1.542, 6.564, 23.814], [2.475, 6.812, 19.901], [9.234, 3.069, 23.754], [9.427, 8.424, 19.691], [3.935, 4.813, 21.813], [8.001, 1.307, 16.762], [1.217, 1.318, 22.004], [6.795, 6.569, 23.813], [10.657, 9.965, 20.148], [9.964, 5.313, 17.669], [6.503, 9.67, 14.601], [8.565, 7.943, 16.568], [3.476, 4.564, 16.273], [4.361, 1.509, 13.375], [10.175, 7.022, 12.038], [8.378, 4.46, 16.504], [8.261, -0.31, 19.696], [10.237, 7.3, 15.346], [2.745, 0.316, 16.362], [9.095, 2.806, 15.48], [2.546, 4.376, 11.65], [4.585, 6.475, 16.5], [10.428, 8.254, 17.903], [5.085, 0.86, 15.525], [4.124, 7.943, 16.548], [3.827, 1.367, 16.293], [1.264, 10.084, 17.732], [0.458, 9.537, 13.294], [8.528, 2.777, 18.455], [4.089, 1.917, 17.745], [2.625, 8.039, 16.924]]}, "run_times": ["melt and quench of 2 cells with the learned potential PET-MAD, 64 runs (166 atoms): 4,031 to 7,036 s each on 4 vCPUs (AMD EPYC).", "r²SCAN relaxation, 126 runs (166 atoms): 109 to 1,159 s each on 16 vCPUs (AMD EPYC, Intel Xeon).", "HSE06 single point, 4 runs (166 atoms): 487 to 1,197 s each on 16 vCPUs (AMD EPYC, Intel Xeon)."]}